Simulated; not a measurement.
{"formula": "CsPbBr3", "space_group": "Pnma", "property": "the elastic constants, and the bulk, shear and Young's moduli", "method": {"name": "small strains, starting from the crystal as relaxed in LDA", "program": "our DFT code", "run_in": "LDA", "as_run": ["Our DFT code strained the relaxed crystal, in LDA."], "by_quantity": ["bulk modulus: LDA, Hill's mean"], "in_general": "The cell is strained slightly along each independent direction, its atoms are relaxed, and the elastic constants are read from the stresses, in the ground state's own method and magnetic order. The moduli are Hill's means for a dense polycrystal at 0 K. They say how a perfect crystal gives at first, and nothing of when it yields or breaks. Our DFT code, VASP or ABINIT gives the forces and stresses, and our own scripts fit the constants to them. Outside our DFT code they also relax the atoms, and they correct VASP's stress for its cutoff."}, "notes": ["Our DFT code strained the relaxed crystal, in LDA."], "caution": "Some of these results are doubtful; see the notes after them.", "values": {"bulk_modulus_in_GPa": 20, "shear_modulus_in_GPa": 7, "Young's_modulus_in_GPa": 19}, "structure": {"cell": {"a": 8.365, "b": 11.484, "c": 7.595}, "sites": [["Cs", "4c", 0.0839, 0.25, 0.467], ["Pb", "4a", 0, 0, 0], ["Br", "4c", 0.4924, 0.25, 0.5772], ["Br", "8d", 0.1922, 0.5398, 0.6805]], "relaxed_in": "LDA", "starting_structure": "a measured one from the Crystallography Open Database"}, "notes_on_the_results": {"notes": ["Elastic constants in GPa (atoms relaxed under strains of about 1%, x along a and y in the plane of a and b): C₁₁ = 36.2, C₁₂ = 15.3, C₁₃ = 19.0, C₂₂ = 44.9, C₂₃ = 16.6, C₃₃ = 17.4, C₄₄ = 6.1, C₅₅ = 13.7, C₆₆ = 7.8.", "A polycrystal, by Hill's mean: bulk modulus 19.8 GPa, shear modulus 7.2 GPa, Young's modulus 19.2 GPa, Poisson's ratio 0.34. The crystal is so anisotropic that the mean is only a rough guide, since Reuss's and Voigt's bounds put the shear modulus between 5.6 and 8.7 GPa."]}, "run_times": {"this_calculation": ["Our DFT code, LDA relaxation in a fixed cell for the elastic constants, 7 runs (20 atoms, 24 k-points): from 13 s to 29 s (both of those: 4 steps) on 16 vCPUs, summing to 2.0 min."]}}